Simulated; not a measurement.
{"step": "CCHCH2CHCCH2CH2CHO* + O* → CCHCH2CHCCH2CH2CO* + OH*", "face": "Ir(111)", "about": "Part of a network of reactions for the thermal atomic layer deposition of Ir on itself. The slab was cut from the crystal at rev-vdW-DF2's lattice (a = 3.859 Å), and is 11.1 Å thick, with its lowest 67% of atoms held. In rev-vdW-DF2's tests of this slab with Cl, CO and an adatom, a finer k-mesh than the energies' moved an energy of adsorption by up to 0.02 eV (1.0%), a wider cell (where the site was the same) by 0.05 eV (2.3%), and more held layers by 0.06 eV (2.9%), where the percentages are of those energies' mean size.", "method": "Plane-wave PAW DFT in our DFT code. rev-vdW-DF2 made the structures and vibrations, from starts that learned potentials proposed, and r²SCAN+rVV10, optB88-vdW and RPBE are single points on those structures. optB88-vdW is close kin to rev-vdW-DF2, so their agreement shows little, and RPBE has no dispersion, so it binds large fragments too weakly. A star marks what is adsorbed. Each fragment is alone in its cell on a clean face, where a film that grows is crowded and rough. Energies are electronic, with no zero-point energy unless they say so. The slab is Ir150, with its lowest 100 atoms held, in a cell of 1.61 nm² by 27.5 Å, with a dipole correction. Its k-mesh is 2×2 shifted for structures and 3×3 shifted for energies, which are extrapolated from a Gaussian smearing of 0.2 eV. Each energy had a search for lower electronic states. rev-vdW-DF2's also tested for a magnet, and the other methods have spin only where it found one. Wavenumbers are with the slab held still, so by the reduced mass the stretch of a bond to one of its atoms is too low, by up to about half where that atom is much the lighter. Reactants and products are each at their lowest found, and apart, from runs that aren't among those timed here. Atoms count as bonded within 1.22 times the sum of their covalent radii plus 0.1 Å, and hollows of different stacking aren't told apart.", "search": "The learned potential PET-MAD began 18 scans and 40 guesses with the bonds half made, and refined the lowest, which it also tried at 24 other places. Another learned potential climbed from 32 copies of the lowest tops. DFT tried 2 of the lowest paths, and a lower one may exist. Moves between sites and conformers are taken to be faster than the step. One calculator jumped between all these structures, which is the likely cause of any warning on its trajectory's energy.", "known_errors": ["Against 15 barriers of small molecules on Ru, Rh, Ir and NiAl, derived from measurements (three are those of functionals that match molecular beams, one of them RPBE), the mean absolute error was 0.41 eV (46% of the mean size) in rev-vdW-DF2, 0.50 (55%) in r²SCAN+rVV10, 0.35 (39%) in optB88-vdW and 0.16 (18%) in RPBE. On average rev-vdW-DF2 put the 7 from the gas 0.56 eV (77%) too low, the 5 splittings on the surface 0.29 eV (31%) too low and the 3 recombinations 0.28 eV (22%) too high. In rev-vdW-DF2, 29 differences between them of over 0.2 eV (0.87 on average) were 58% off, and 86% had the right sign. So rev-vdW-DF2 missed our pass mark (0.2 eV and 25%, with differences under 50% off and 85% right in sign). RPBE met it. Trends between faces are barely tested. No measured case had a halogen, a precursor or a large ligand, or was on Mo or a silicide.", "A random 162 steps were searched again on PET-MAD alone, about three times as hard and from another seed. In rev-vdW-DF2 its top was over 0.1 eV lower (about 14% of a typical barrier) in 24, and that much higher in 11. Only 10 of the lower ones were converged saddles that lead to the products, and those were at most 0.5 eV lower.", "As a test of the program alone, VASP made r²SCAN+rVV10 single points on the same structures for 1099 steps of smaller fragments without spin. Its barriers differed from our DFT code's by a mean 0.004 eV (0.6% of their mean size), and by at most 0.03."], "outcome": "The top is a saddle that was converged on DFT's forces, with a negative curvature along its mode. DFT relaxations from its two sides gave the structures before and after it. Those could stop at 0.05 eV/Å, so either may be a shelf and no true minimum.", "top_above_the_reactants_eV": {"rev-vdW-DF2": 0.68, "r²SCAN+rVV10": 0.78, "optB88-vdW": 0.72, "RPBE": 0.64, "range": "0.14 eV, 20% of their mean size (0.10 eV without RPBE)"}, "reaction_energy_eV": {"rev-vdW-DF2": -0.53, "r²SCAN+rVV10": -0.6, "optB88-vdW": -0.52, "RPBE": -0.68, "range": "0.16 eV, 27% of their mean size (0.08 eV without RPBE)", "signs": "agree"}, "rates": {"about": "By transition-state theory, at kT/h over the highest in free energy of the top and the two sides, with no tunnelling, diffusion or count of equivalent paths. Where two fragments meet, a constant is per site, and is to be multiplied by both coverages. The adsorbate's atoms vibrate harmonically on a rigid slab, with imaginary modes and those under 50 cm⁻¹ raised to that, which understates the entropy of what is loosely bound.", "°C": [200, 300, 400], "forward": {"rev-vdW-DF2_zero_point_change_to_the_top_eV": -0.16, "rev-vdW-DF2_prefactor_over_the_top_at_300_°C_per_s": "1.0e+13", "log10_rate_constant_per_s": {"rev-vdW-DF2": [7.4, 8.4, 9.2], "r²SCAN+rVV10": [6.3, 7.5, 8.4], "optB88-vdW": [7.0, 8.1, 8.9], "RPBE": [7.9, 8.8, 9.5], "range": [1.6, 1.3, 1.1], "range_without_RPBE": [1.1, 0.9, 0.8]}}, "backward": {"rev-vdW-DF2_zero_point_change_to_the_top_eV": -0.14, "rev-vdW-DF2_prefactor_over_the_top_at_300_°C_per_s": "2.5e+12", "log10_rate_constant_per_s": {"rev-vdW-DF2": [1.0, 3.0, 4.4], "r²SCAN+rVV10": [-0.9, 1.4, 3.1], "optB88-vdW": [0.7, 2.8, 4.2], "RPBE": [-0.2, 2.0, 3.6], "range": [1.9, 1.6, 1.3], "range_without_RPBE": [1.9, 1.6, 1.3]}}}, "in_rev-vdW-DF2": {"apart": {"CCHCH2CHCCH2CH2CHO*": "C to 3 Ir; C to 1 Ir (×3); C to 2 Ir; O to 2 Ir", "O*": "O to 3 Ir", "CCHCH2CHCCH2CH2CO*": "C to 3 Ir; C to 1 Ir (×3); C to 2 Ir; O to 1 Ir", "OH*": "O to 2 Ir"}, "along_the_path": {"before": {"eV_against_the_top_on_the_structures_mesh": -0.58, "parting_C16–H17_Å": 1.11, "forming_H17–O19_Å": 2.38, "bonded": "C to 3 Ir; C to 1 Ir (×3); C to 2 Ir; O to 1 Ir; O to 3 Ir"}, "top": {"eV_against_the_top_on_the_structures_mesh": 0.0, "parting_C16–H17_Å": 1.27, "forming_H17–O19_Å": 1.39, "bonded": "C to 3 Ir; C to 1 Ir (×3); C to 2 Ir; O to 1 Ir; O to 2 Ir"}, "after": {"eV_against_the_top_on_the_structures_mesh": -1.01, "parting_C16–H17_Å": 2.25, "forming_H17–O19_Å": 0.98, "bonded": "C to 3 Ir; C to 1 Ir (×3); C to 2 Ir; O to 1 Ir; O to 2 Ir"}}, "at_the_top": {"bonds_to_the_slab_Å": {"C1–Ir(s)": [2.0, 2.01, 2.11], "C2–Ir(s)": [2.23], "C7–Ir(s)": [2.12], "C9–Ir(s)": [2.1, 2.13], "C16–Ir(s)": [2.06], "O18–Ir(s)": [2.06], "O19–Ir(s)": [2.04, 2.06]}, "own_bonds_Å": {"C1–C2": 1.42, "C2–C4": 1.51, "C4–C7": 1.53, "C7–C9": 1.5, "C9–C10": 1.53, "C10–C13": 1.53, "C13–C16": 1.51, "C16–H17": 1.27, "C16–O18": 1.34}, "bader_charge_e": -1.42, "bader_charges_e": {"C1": -0.38, "C2": -0.06, "C4": 0.05, "C7": -0.08, "C9": -0.2, "C10": 0.04, "C13": 0.04, "C16": 0.39, "O18": -0.95, "O19": -0.79}, "work_function_eV": {"clean": 5.75, "with_it": 5.04}, "d_band_centre_of_the_bonded_atoms_when_clean_eV": -2.13, "largest_move_of_a_slab_atom_Å": 0.18, "wavenumbers_cm-1": "1010i 145 155 190 219 249 268 282 332 335 353 387 394 410 456 487 507 511 558 575 582 664 719 778 840 851 883 889 947 965 985 1001 1045 1079 1105 1139 1159 1171 1174 1209 1217 1272 1284 1299 1305 1354 1388 1396 1414 2853 2902 2914 2918 2943 2947 2963 3032", "structure_Å": "C1 0.00 0.00 1.32; C2 -0.88 -0.68 2.20; H3 -1.62 -0.08 2.75; C4 -0.49 -1.99 2.85; H5 -0.07 -1.77 3.86; H6 -1.40 -2.58 3.02; C7 0.52 -2.84 2.07; H8 0.66 -3.81 2.59; C9 1.84 -2.20 1.76; C10 2.72 -1.85 2.97; H11 2.10 -1.98 3.88; H12 3.51 -2.62 3.04; C13 3.36 -0.47 3.03; H14 3.82 -0.32 4.02; H15 2.59 0.33 2.92; C16 4.42 -0.24 1.98; H17 5.26 -1.20 1.98; O18 5.04 0.94 2.04; O19 6.26 -2.08 1.59; Ir(s) 1.41 -0.85 0.17; Ir(s) -0.03 1.58 0.09; Ir(s) -1.45 -0.87 0.06; Ir(s) -0.05 -3.25 0.07; Ir(s) 2.69 -3.20 0.12; Ir(s) 4.05 -0.76 0.02; Ir(s) 5.43 1.54 0.10; Ir(s) 5.47 -3.20 0.08; Ir(s) 6.88 -0.89 0.02"}}, "notes": ["Whatever has over nine atoms other than H is in a wider cell than the rest. Each energy is taken against its own cell's clean slab."], "run_times": ["a search for a fragment's poses with the learned potential PET-MAD (168 atoms): 1,416 s on 16 vCPUs (AMD EPYC).", "a search for a step's saddles with the learned potential PET-MAD (169 atoms): 2,993 s on 16 vCPUs (AMD EPYC).", "rev-vdW-DF2 search for a saddle and its ends in our DFT code, with the learned potential PET-MAD choosing the steps (169 atoms): 2,108 s on 16 vCPUs (AMD EPYC).", "rev-vdW-DF2 relaxation of a slab in our DFT code (150 atoms): 177 s on 16 vCPUs (AMD EPYC).", "a run of our DFT code that needed more memory, 2 runs (150 to 169 atoms): 240 to 413 s each on 16 vCPUs (AMD EPYC).", "rev-vdW-DF2 single point on a slab in our DFT code, with a search for lower electronic states, 2 runs (150 to 169 atoms): 639 to 1,119 s each on 32 vCPUs (AMD EPYC, Intel Xeon).", "r²SCAN+rVV10 single point on a slab in our DFT code, with a search for lower electronic states, 2 runs (150 to 169 atoms): 447 to 966 s each on 16 vCPUs (AMD EPYC).", "optB88-vdW single point on a slab in our DFT code, with a search for lower electronic states, 2 runs (150 to 169 atoms): 182 to 313 s each on 16 vCPUs (AMD EPYC).", "RPBE single point on a slab in our DFT code, with a search for lower electronic states, 2 runs (150 to 169 atoms): 120 to 291 s each on 16 vCPUs (AMD EPYC).", "rev-vdW-DF2 single point on a slab in our DFT code, with a search for lower electronic states (150 atoms): 62 s on 16 vCPUs (AMD EPYC).", "searches for saddles and their ends with a learned potential, and not DFT (169 atoms): 23 s on one shared H100.", "rev-vdW-DF2 force constants of an adsorbate by finite differences in our DFT code, 4 runs (169 atoms): 1,606 to 1,868 s each on 16 vCPUs (AMD EPYC)."]}